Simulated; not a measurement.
{"formula": "VCo15Ni4", "space_group": "P4/mmm", "property": "plasma frequency and Fermi velocity", "method": {"name": "r²SCAN", "program": "The DFT code and BoltzTraP2 26.3.1", "known_error": "In our tests on 28 metals, its plasma frequencies missed the measured ones by 13% in the median and were mostly too high, most of all in the magnets Fe and FeSn, at 1.7 and 2.6 times the measured."}, "notes": ["The sums over the Fermi surface are at 300 K, without spin–orbit coupling. The plasma frequency is Drude's, unscreened. All electrons are taken to have one mean free path λ, which isn't calculated. Correlations that make electrons heavier are left out.", "These are the figures of the magnetic order that is given, and can change much with that order.", "The remaining notes are on the crystal's structure and ground state.", "r²SCAN puts the magnetic metals Cr, Fe and Co too low in energy beside many of their compounds, so one that has been made can seem unstable, most of all where that element is among its competing phases.", "r²SCAN can give a metal moments that are too large, or that the real one lacks, and can choose the wrong order."], "caution": "Some of these results are doubtful; see the notes after them.", "structure": {"cell": {"a": 3.502, "c": 17.575}, "sites": [["V", "1a", 0, 0, 0], ["Co", "1c", 0.5, 0.5, 0], ["Co", "2e", 0, 0.5, 0.5], ["Co", "2h", 0.5, 0.5, 0.2016], ["Co", "2h", 0.5, 0.5, 0.4003], ["Co", "4i", 0, 0.5, 0.1035], ["Co", "4i", 0, 0.5, 0.3014], ["Ni", "2g", 0, 0, 0.2025], ["Ni", "2g", 0, 0, 0.401]], "relaxed_in": "r²SCAN", "starting_structure": "a calculated one from the Alexandria database"}, "values": {"plasma_frequency_eV": 4.46, "rms_fermi_velocity_1e5_m_per_s": 3.06, "resistivity_times_mean_free_path_1e-16_ohm_m2": 9.85, "lowest_plasma_frequency_eV": 3.44, "highest_plasma_frequency_eV": 4.89, "resistivity_times_mean_free_path_along_best_axis_1e-16_ohm_m2": 8.28, "resistivity_times_mean_free_path_along_worst_axis_1e-16_ohm_m2": 15.9, "spin_polarisation_of_current_percent": 26}, "ground_state": {"method": "r²SCAN", "program": "dft", "energy_above_hull_meV_per_atom": 50, "magnetic_order": "ferrimagnetic"}, "notes_on_the_results": {"notes": ["The plasma frequency is 4.89 eV in the ab plane and 3.44 along c, with a root mean square of 4.46.", "The resistivity times λ is 8.28 × 10⁻¹⁶ Ω m² in the ab plane and 15.9 along c, with a harmonic mean of 9.85.", "The mean plasma frequency is 3.54 eV for the majority spin and 2.72 eV for the minority spin, which add in squares. In these sums the two spins have 0.12 and 0.75 states per eV and atom, with root-mean-square velocities of 6.52 and 2.01 × 10⁵ m/s. With one relaxation time, the current's spin polarisation is 26%, in favour of the majority spin.", "A check of the slopes at some points suggests that the interpolation makes the plasma frequency about 4% too low."]}, "run_times": {"this_property": ["r²SCAN single point with band energies, 110 runs (20 atoms, 968 k-points, spin-polarised): from 44 s (bands at 132 k-points) to 8.6 min (bands at 194 k-points) on 16 vCPUs, summing to 4.3 h.", "BoltzTraP2, band interpolation and Boltzmann transport, 5 runs (20 atoms): from 22 s (49 bands, 56 irreducible k-points) to 46 s (54 bands, 1,600 irreducible k-points) on 4 vCPUs, summing to 2.5 min.", "BoltzTraP2, band interpolation and Boltzmann transport, 2 runs (20 atoms, 54 bands): 2.3 min (4,300 irreducible k-points) and 12 min (11,448 irreducible k-points) on 32 vCPUs (AMD EPYC).", "Together these used 77 vCPU-hours."]}}